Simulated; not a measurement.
{"title": "A matched pair for the selective deposition of Mo: MoO₂Cl₂, with no inhibitor, on Mo(110) and on InGaZnO₄", "precursor": "MoO₂Cl₂ [dichlorodioxomolybdenum]", "co-reactant": "H₂ [hydrogen]", "series": ["Selective deposition: each precursor, with no inhibitor, on two surfaces. The first is bare Mo(110), and the second is amorphous InGaZnO₄ with 6.9 OH per nm²", "Selective deposition: MoO₂Cl₂ [dichlorodioxomolybdenum], with no inhibitor, on two surfaces. The first is bare Mo(110), and the second is each member in turn"], "method": "Plane-wave PAW DFT, on periodic slabs. Learned potentials quenched any glass and proposed the poses and paths, and r²SCAN+rVV10 refined the lowest, so it gives the structures, bond lengths and charges. The other functionals' energies are single points on those structures, with hybrids only where the slab has a gap. A lower pose or path may exist, and only a few sorts of first reaction were searched.", "known_errors": "Such calculations failed our test of whether they predict a measured selectivity. A kinetic rule, which we fixed beforehand, turned their energies into a call of growth on one surface, on the other, or with no selectivity. It was right for 22 of 50 published cases (44%), where always saying “no selectivity” is right for 25. Of the 25 selective cases it got 6 and had 3 backwards, and it called 9 of the other 25 selective. Where all the functionals agreed it was right for 19 of 38. On 24 further cases it got 11, as does that same guess. This tests the slabs, the energies and that rule together, and says nothing of any one energy's accuracy. The simpler comparisons of rates that are given here weren't tested themselves, and neither they nor the methods' agreement should be read as a forecast of whether or where a film grows. Each surface is one small, ideal patch, which is taken to stay as it is. A rate is that of the most reactive site that was found, however scarce, so a face with few such sites can seem as reactive as one with many. Steps, grain boundaries, dirt, later reactions, the precursor's decomposition in the gas and the growth of nuclei are left out, so a ratio of first steps' rates isn't a film's selectivity. This method's transition states missed our check against measurements: r²SCAN+rVV10 put 18 of 19, mostly of small molecules on silicon and metals, lower against the gas than experiments do, and was off by 0.38 eV on average (76% of their mean size, or 3.7 decades in a rate at 250 °C), and rev-vdW-DF2 by 0.30 eV (59%). A second check judged r²SCAN+rVV10's mean errors by pass marks that we fixed beforehand. Its measurements are mostly of small molecules, and its desorptions mostly of weakly bound ones, near 200 K. The 55 free-energy barriers to desorption from metals were 22% off, mostly too high, which passes, but is no better than guessing one value for all (rev-vdW-DF2 was 30% off, mostly too low, and misses). Without Au and Ag r²SCAN+rVV10's error is 32%, which would miss. The 31 on bare oxides and graphite were 18% off, which passes (rev-vdW-DF2 was 29% off, and misses). The 20 prefactors of desorption were 1.5 decades off, mostly too high, which only just passes, but is no better than guessing one value for all. The 16 free-energy barriers to a first reaction on metals were 26% off, mostly too low, which misses (rev-vdW-DF2 was 26% off, mostly too low, and misses). The 14 free-energy barriers to a layer's decomposition on metals were 51% off, mostly too high, which misses, and is no better than guessing one value for all (rev-vdW-DF2 was 50% off, and misses). The worst was four times too high, in a perfect layer that left its fragments no free site, and 3 more layers gave no value. The 10 chances that a precursor reacts at a collision were 4.2 decades off, too high in 8, which misses, and is no better than guessing one value for all (rev-vdW-DF2 was 4.0 decades off, too high in 8, and misses). About half of those references are our estimates from the dose that saturates a face, whereas the calculation is for its best site. The 12 chances that H₂ or CH₄ reacts at a collision with a metal were 1.6 decades off, too high in 12, which passes (rev-vdW-DF2 was 1.0 decades off, too high in 10, and passes). The 43 full layers' densities were 27% off, which misses. On metals the outcome was right for 42 of 43 molecules that react on heating, and 18 of 27 that leave whole, which misses. Another 5 of its slowest cases hadn't ended. No rate was checked for a precursor of Mo, Ru or Hf, on a native oxide, or for any precursor on a layer. The InGaZnO₄ slab isn't in its lowest form. The values here count from the slab as it was prepared, unless they say otherwise.", "definitions": "Energies are electronic ones, in eV, with no zero-point term. A binding energy, a top and a reaction energy count from the surface and the molecule apart, and are negative where they lie lower. A reaction's top is its highest saddle, or what stands in for one, and its products may lie higher still. Its barrier is that top above the whole molecule's bound state, as it's given. No barrier was searched between that state and the gas or a path's start, so the desorption barrier is taken as the binding's size. A reaction's values are those of the site where its path was followed, and its product may lie lower at another. A table of the fastest reaction's rates takes each method's own fastest at each temperature. A star marks what is bound to the surface, and ·H a molecule or ligand that has taken up a hydrogen.", "rates": {"about": "Rates are by transition-state theory, from each named method's energies on r²SCAN+rVV10's structures, with a value for each temperature. The spread is the range of the methods' logarithms. rev-vdW-DF2 and optB88-vdW are close kin, so their agreement shows little. Gases are ideal, with their translation, rigid rotation, symmetry number and spin. Calculated vibrations are r²SCAN+rVV10's harmonic ones, of the whole molecule and of the surface's light atoms that it engages. A small imaginary one counts as real, and any under 50 cm⁻¹ is raised to that. Estimated vibrations come from a rule of ours, which turns a gas's rigid motions into soft vibrations and is fitted to calculated ones, so their prefactors are only typical ones. On 919 calculated states, most of them outside that fit, it misses the free energy's thermal part by 12% on average (about 13-fold in a rate at 280 °C), and by far more with bulky ligands, so it's shifted to match a like calculated state where there is one. Every site is taken to cover 0.2 nm², to match the calculated one, to ignore its neighbours and to trap each molecule that strikes it while it's empty. Desorption follows from that by detailed balance. “At once” marks a constant over kT/h, about 10¹³ s⁻¹, where this theory fails and no spread is given. A reaction's rate is how fast an unreacted site is converted for good, if that were its only reaction. A product can fall back until its by-product leaves, or until a further step uses it up, which is assumed to take a second. Only the time that a site spends unreacted is counted, so a rate can exceed that step's. A reaction with no barrier, whose product lies below the bound molecule, is taken straight from the gas, with no wait as that molecule, so its rate is an upper limit. An H atom that splits off an arriving molecule on a metal is assumed not to return. The rate includes the wait for a molecule, so it can't exceed the collisions, and methods that all reach that limit may still differ on the barrier. Tunnelling, other conformers and a weakly bound molecule's free gliding are left out, so the spread isn't the whole error. These are single steps on an ideal face, and not rates of growth.", "celsius": [250, 400, 550], "pressures_Pa": {"precursor": 10, "co-reactant": 100}}, "surfaces": {"Mo(110)": {"is": "bare Mo(110)", "work_function_eV": {"r²SCAN+rVV10": 4.74}}, "InGaZnO₄": {"is": "amorphous InGaZnO₄ with 6.9 OH per nm²", "note": "This is one patch of 1.2 nm² of one glass, whose sites differ from each other and from other patches'.", "slab's_band_edges_from_the_vacuum_eV": {"r²SCAN+rVV10": {"highest_filled": -5.87, "lowest_empty": -3.96}, "HSE06-D3(BJ)": {"highest_filled": -6.7, "lowest_empty": -3.64}}}}, "precursor_on_the_clean_surfaces": {"Mo(110)": {"cell": "1.12 nm², 64 atoms before the gas, 3×3 k-points and 540 eV", "doubts": ["Some of these results are doubtful; see the notes after them."], "whole_molecule": {"held_by": "4 bonds between its Mo and the face's Mo, 4 bonds between its O and the face's Mo and 5 bonds between its Cl and the face's Mo", "shortest_distances_Å": {"its Mo to the face's Mo": 2.39, "its O to the face's Mo": 1.91, "its Cl to the face's Mo": 2.51}, "its_most_stretched_bond": "Mo–Cl, by 27%", "bader_charge_of_the_bound_molecule_e": -2.42, "binding_energy_eV": {"r²SCAN+rVV10": -5.06, "rev-vdW-DF2": -4.54, "optB88-vdW": -4.52, "spread": "0.54 eV (11%)"}, "vibrations": "calculated", "desorption": {"log10_prefactor_per_second_at_400_C": 17.6, "log10_rate_constant_per_second": {"r²SCAN+rVV10": [-30.1, -19.5, -12.7], "rev-vdW-DF2": [-25.1, -15.5, -9.5], "optB88-vdW": [-24.9, -15.4, -9.4], "spread": [5.2, 4.1, 3.3]}}}, "fastest_reaction_by_r²SCAN+rVV10_at_400_C": {"equation": "MoO₂Cl₂ → MoO₂Cl* + Cl*", "doubts": ["Some of these results are doubtful; see the notes after them."], "sort": "scission of its Mo–Cl bond", "bader_charge_of_the_gas's_atoms_at_its_end_e": -2.71, "reaction_energy_eV": {"r²SCAN+rVV10": -5.98, "rev-vdW-DF2": -5.35, "optB88-vdW": -5.3, "spread": "0.68 eV (11%)"}, "vibrations": "calculated", "notes_on_the_results": {"doubts": ["No barrier was found on the path to its product, so its rate is an upper limit.", "Its reaction energy is that of a lower form of the product, to which no way was calculated."]}}, "log10_rate_of_the_fastest_reaction_per_site_per_second": {"r²SCAN+rVV10": [4.2, 4.2, 4.1], "rev-vdW-DF2": [4.2, 4.2, 4.1], "optB88-vdW": [4.2, 4.2, 4.1], "spread": [0.0, 0.0, 0.0]}, "other_reactions": [{"equation": "MoO₂Cl₂ → MoOCl* + O* + Cl*, in which further bonds part too", "doubts": ["Some of these results are doubtful; see the notes after them."], "r²SCAN+rVV10": {"top_eV": -5.16, "reaction_energy_eV": -6.15}, "notes_on_the_results": {"doubts": ["Another proposed path, which might be lower, came to nothing in DFT.", "One of its bonds parts where no saddle was located, so its saddle is that of another stage.", "Bonds other than its own changed too, and the energies include that."]}}], "notes_on_the_results": {"doubts": ["The bound molecule has a bond far longer than in the gas (Mo–Cl, by 27%), so it's only loosely called whole.", "The single point of the bound molecule has a force of 0.18 eV/Å, where the run that made its structure had 0.02. That run had no spin, and the single point has moments."]}}, "InGaZnO₄": {"cell": "1.16 nm², 105 atoms before the gas, 1×1 k-points and 540 eV", "doubts": ["Some of these results are doubtful; see the notes after them."], "whole_molecule": {"held_by": "2 bonds between its Mo and the face's O, 1 bond between its Cl and the face's Ga, 1 hydrogen bond between its O and the face's H and 1 hydrogen bond between its Cl and the face's H", "shortest_distances_Å": {"its Mo to the face's O": 2.0, "its Cl to the face's Ga": 2.28, "its O to the face's H": 1.82}, "its_most_stretched_bond": "Mo–Cl, by 22%", "bader_charge_of_the_bound_molecule_e": -0.16, "binding_energy_eV": {"r²SCAN+rVV10": -2.09, "rev-vdW-DF2": -1.61, "optB88-vdW": -1.85, "HSE06-D3(BJ)": -2.06, "ωB97M-V": -2.06, "spread": "0.48 eV (23%)"}, "vibrations": "calculated", "desorption": {"log10_prefactor_per_second_at_400_C": 19.1, "log10_rate_constant_per_second": {"r²SCAN+rVV10": [0.2, 4.4, 7.1], "rev-vdW-DF2": [4.8, 8.0, 10.0], "optB88-vdW": [2.5, 6.2, 8.5], "HSE06-D3(BJ)": [0.4, 4.6, 7.2], "ωB97M-V": [0.4, 4.6, 7.2], "spread": [4.6, 3.6, 2.9]}}}, "fastest_reaction_by_r²SCAN+rVV10_at_400_C": {"equation": "MoO₂Cl₂ → MoO₂Cl* + Cl*", "doubts": ["Some of these results are doubtful; see the notes after them."], "sort": "scission of its Mo–Cl bond", "bader_charge_of_the_gas's_atoms_at_its_end_e": -0.25, "reaction_energy_eV": {"r²SCAN+rVV10": -2.18, "rev-vdW-DF2": -1.93, "optB88-vdW": -2.21, "HSE06-D3(BJ)": -2.28, "ωB97M-V": -2.27, "spread": "0.35 eV (16%)"}, "vibrations": "calculated", "notes_on_the_results": {"doubts": ["No barrier was found on the path to its product. By r²SCAN+rVV10 at 400 °C its product mostly falls back, so its rate rests on the assumed further step, and would be higher if that is quicker."]}}, "log10_rate_of_the_fastest_reaction_per_site_per_second": {"r²SCAN+rVV10": [4.2, 2.5, -0.3], "rev-vdW-DF2": [4.1, 0.6, -1.8], "optB88-vdW": [4.2, 2.7, -0.1], "HSE06-D3(BJ)": [4.2, 3.2, 0.3], "ωB97M-V": [4.2, 3.1, 0.3], "spread": [0.1, 2.6, 2.1]}, "other_reactions": [{"equation": "O–H* + MoO₂Cl₂ → O–MoOCl₂(OH)*", "doubts": ["Some of these results are doubtful; see the notes after them."], "r²SCAN+rVV10": {"top_eV": -1.23, "reaction_energy_eV": -1.7}, "notes_on_the_results": {"doubts": ["At 400 °C its product mostly falls back.", "Its top is that of an earlier step, on the one way that DFT traced back from its path's start, and another way might be lower.", "Its reaction energy is that of a lower form of the product, to which no way was calculated."]}}], "notes_on_the_results": {"doubts": ["The bound molecule has a bond far longer than in the gas (Mo–Cl, by 22%), so it's only loosely called whole."]}}}, "co_reactant_on_the_clean_surface": {"Mo(110)": {"cell": "1.12 nm², 64 atoms before the gas, 3×3 k-points and 510 eV", "whole_molecule": {"held_by": "2 bonds between its H and the face's Mo", "shortest_distances_Å": {"its H to the face's Mo": 1.88}, "its_most_stretched_bond": "H–H, by 17%", "bader_charge_of_the_bound_molecule_e": -0.17, "binding_energy_eV": {"r²SCAN+rVV10": -0.5, "rev-vdW-DF2": -0.4, "optB88-vdW": -0.35, "spread": "0.15 eV (30%)"}, "vibrations": "calculated", "desorption": {"log10_prefactor_per_second_at_400_C": 14.4, "log10_rate_constant_per_second": {"r²SCAN+rVV10": [10.2, 11.2, 11.7], "rev-vdW-DF2": [11.1, 11.9, 12.3], "optB88-vdW": [11.6, 12.3, 12.6], "spread": [1.4, 1.1, 0.9]}}}, "fastest_reaction_by_r²SCAN+rVV10_at_400_C": {"equation": "H₂ → H* + H*", "doubts": ["Some of these results are doubtful; see the notes after them."], "sort": "scission of its H–H bond", "lengths_at_its_top_Å": {"H–H, parting": 1.06}, "bader_charge_of_the_gas's_atoms_at_its_end_e": -0.98, "barrier_eV": {"r²SCAN+rVV10": 0.05, "rev-vdW-DF2": 0.07, "optB88-vdW": 0.08, "spread": "0.03 eV"}, "top_eV": {"r²SCAN+rVV10": -0.45, "rev-vdW-DF2": -0.34, "optB88-vdW": -0.27, "spread": "0.18 eV (40%)"}, "reaction_energy_eV": {"r²SCAN+rVV10": -1.62, "rev-vdW-DF2": -1.41, "optB88-vdW": -1.33, "spread": "0.29 eV (18%)"}, "vibrations": "calculated", "log10_prefactor_per_second_at_400_C": 13.0, "notes_on_the_results": {"doubts": ["By r²SCAN+rVV10 at 400 °C its H could return within a second, so its rate holds only if that H is carried off."]}}, "log10_rate_of_the_fastest_reaction_per_site_per_second": {"r²SCAN+rVV10": [6.2, 6.2, 6.1], "rev-vdW-DF2": [6.2, 6.1, 6.0], "optB88-vdW": [6.2, 6.0, 5.9], "spread": [0.0, 0.2, 0.2]}}}, "comparison": {"about": "These are calculated steps on ideal slabs, and no forecast of whether or where a film grows, even where the methods agree. A rule that we built on such steps called 22 of 50 published cases of selective deposition rightly (44%), where always saying “no selectivity” gets 25. What follows comes from the same states as the rates above. The precursor's uptake is how often an empty site gains it for at least a second. Where the bound molecule stays that long, every collision is assumed to count, less any that a calculated saddle before that state turns back. Otherwise it's the collisions times the chance of its likeliest reaction that leaves its central atom there. It has a range where a product can fall back or carry that atom off, or where the whole molecule, if it ignored its neighbours, would fill most sites but leaves within a second, as the further step that uses that state up takes a second or no time. Where r²SCAN+rVV10 has a by-product leave within that second, its calculated exit is the further step, and gives no range.", "log10_of_the_precursor's_uptake_on_Mo(110)_over_that_on_InGaZnO₄": {"r²SCAN+rVV10": [0.0, "0.0 to 1.7", "0.0 to 4.4"], "rev-vdW-DF2": [0.2, "0.0 to 3.5", "0.0 to 5.9"], "optB88-vdW": [0.0, "0.0 to 1.5", "0.0 to 4.3"], "spread": [0.2, 2.0, 1.6]}, "at_400_C": "By r²SCAN+rVV10, on Mo(110) the precursor binds by 5.1 eV and stays, and is assumed to be taken up at every collision, which is an upper limit, as any barrier on its way in is left out. On Mo(110) its bound state already has a bond far longer than in the gas, and so is partly reacted. On InGaZnO₄ the precursor is taken up by reacting (MoO₂Cl₂ → MoO₂Cl* + Cl*), at about 10^2 s⁻¹, or at about 10^4 s⁻¹ if that product, which can fall back, is used up at once. On InGaZnO₄ DFT didn't search for a barrier on the way to that path's start, so the rate may be too high. Its calculated uptake is left undecided between the two by all 3 methods. It's over 1 s⁻¹ on both by all 3 methods."}, "run_times": {"about": "Measured hours of all the calculations that this pair draws on, most of which other records share. A card is a GPU.", "programs": ["dft", "dft", "PET-MAD-S 1.6.0", "simple-dftd3 1.7"], "r²SCAN+rVV10": {"core_hours": 205.47}, "rev-vdW-DF2": {"core_hours": 17.77}, "optB88-vdW": {"core_hours": 16.25}, "HSE06-D3(BJ)": {"core_hours": 12.16}, "ωB97M-V": {"core_hours": 35.93}, "searches, and other runs": {"core_hours": 115.06, "card_hours": 0.12}}}